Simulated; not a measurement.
{"formula": "Bi2Ge3Te6", "space_group": "R3m", "property": "pair of antisites", "of": {"defect": "Bi and Ge on each other's sites", "charge": 0}, "method": {"name": "r²SCAN+rVV10 supercell, relaxed in a fixed cell", "program": "dft", "known_error": "It wasn't checked against measurement; in our tests larger cells changed it by up to 0.52 eV, and may change it by more where the two atoms aren't neighbours or leave their sites."}, "notes": ["Two nearby atoms of unlike elements, from among Bi, Ge and Te, were exchanged in a supercell of 77 atoms that repeats every 11.2 Å, and all atoms were relaxed in the fixed cell.", "An element's sites are numbered in the order in which the structure lists them.", "The values leave out spin–orbit coupling.", "The remaining notes are on the crystal's structure and ground state.", "A real form can lie above another if it is made at high pressure or temperature. DFT can also misrank two forms, as r²SCAN puts rutile above anatase, and hcp Co above bcc."], "caution": "The crystal's structure or ground state is in some doubt; see the notes after the results.", "structure": {"cell": {"a": 4.242, "c": 64.66}, "sites": [["Bi", "3a", 0, 0, 0], ["Bi", "3a", 0, 0, 0.2679], ["Ge", "3a", 0, 0, 0.4504], ["Ge", "3a", 0, 0, 0.5398], ["Ge", "3a", 0, 0, 0.7281], ["Te", "3a", 0, 0, 0.0831], ["Te", "3a", 0, 0, 0.185], ["Te", "3a", 0, 0, 0.3615], ["Te", "3a", 0, 0, 0.6343], ["Te", "3a", 0, 0, 0.8051], ["Te", "3a", 0, 0, 0.9067]], "relaxed_in": "r²SCAN+rVV10", "starting_structure": "a calculated one from the Materials Project"}, "values": {"energy_to_exchange_two_nearby_atoms_eV": -0.39}, "ground_state": {"method": "r²SCAN+rVV10", "program": "dft", "energy_above_hull_meV_per_atom": 58, "magnetic_order": "none"}, "notes_on_the_results": {"notes": ["The cheapest pair is Bi1–Ge1 (7.96 Å), whose exchange takes −0.39 eV. Since that is below zero, the crystal is lower with some atoms exchanged than in this order.", "The mean distance to the atoms that were nearest to each site goes from 3.14 to 3.03 Å with Ge on Bi1's site (6 Te, which end at 2.84 to 3.22 Å) and from 2.81 to 2.99 Å with Bi on Ge1's site (3 Te).", "A learned potential (PET-OMat) gave DFT its first guesses, and found no other low minimum by pushing the atoms around this pair, leaving aside any in which it goes back. Also relaxed: Bi2–Ge2 (4.67 Å), 0.16 eV higher; Bi1–Ge3 (4.67 Å), 0.30 eV higher. That comparison is only on the relaxation's coarser k-points. Further pairs were relaxed only with that potential, which puts Ge1–Te3 (5.75 Å), Bi2–Te6 (3.04 Å), Ge3–Te3 (3.26 Å) and 17 more higher, though it can misrank them.", "The remaining notes are on the crystal's structure and ground state.", "Another structure of this formula, one built by analogy with a form of Ge₃As₂Te₆, in space group R-3m, lies 15 meV per atom below the crystal.", "The ground state's bands, in r²SCAN+rVV10, touch or overlap only slightly, and that functional can close a real gap."]}, "run_times": {"this_property": ["The learned potential PET-OMat, relaxations of a supercell with an antisite pair (77 atoms, 23 defect positions): 67 s on 16 vCPUs (AMD EPYC).", "r²SCAN+rVV10 relaxation in a fixed cell, 4 runs (77 atoms, 12 k-points): from 3.1 min (7 steps) to 3.7 min (6 steps) on 16 vCPUs (AMD EPYC), summing to 14 min.", "r²SCAN+rVV10 single point, 2 runs: 64 s (11 atoms, 525 k-points) and 7.2 min (77 atoms, 75 k-points) on 16 vCPUs (AMD EPYC).", "r²SCAN+rVV10 single point (11 atoms, 84 k-points): 59 s on 4 vCPUs (AMD EPYC).", "Together these used 6.2 vCPU-hours.", "Its runs, timed or not, include those on the perfect crystal."]}}